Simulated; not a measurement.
{"material": "amorphous SiO₂/largely crystalline HfO₂ with an oxide layer of Al", "family": "dipole layers between amorphous silica and largely crystalline hafnia", "design": {"dopant": "Al", "codopant": null, "share": 50}, "added_cations_1e14_per_cm2": {"Al": 7.26}, "method": "Learned potentials made this structure. NEP89 quenched the two films, and PET-MAD relaxed them, and then, with every mass set to 25 u, melted the middle of the stack at 5000 K, held it at 3200 K for 4.5 ps, cooled it to 1400 K in 9 ps and then to 100 K, and relaxed it. r²SCAN at 500 eV (PAW, Γ point, dipole correction) then relaxed it for up to 12 steps, towards 0.12 eV/Å. Atoms tagged 0 stayed where the potentials put them, and those tagged 2 moved as one body. The undoped stacks' and crystalline oxides' values were calculated beforehand in the DFT code, with the same PAW files. A threshold shift is the vacuum step of a blank, which is the same stack with a layer of HfO₂, less this stack's.", "check_against_measurements": "This method missed its check: for six elements, differences between mean shifts were 0.32 V off, where 0.25 was allowed and predicting no change gives 0.44. That supports a large change's direction, and not its size. The other quantities are unchecked. Measured with Al alone, in other stacks: +40 mV for each 10¹⁴/cm² (Suarez-Segovia et al., IEEE Electron Device Letters), and +0.12 V for 0.56 nm of its oxide (Zheng et al., IEEE Transactions on Electron Devices, 2022).", "limits": "There is no silicon channel, gate metal or fixed charge, and the layer was put at the interface by hand. The potentials have no explicit long-range electrostatics. PET-MAD's energies favour large dipoles more than r²SCAN's do, so it probably exaggerates differences between layers. The slab's free faces can set its gap. The melt's height is fixed by an assumed volume for each oxide, which the added thickness mostly repeats.", "note": "This is one small glass. Its step scatters from glass to glass by 0.6 to 1.2 V, depending on the layer, so only the mean of many is a prediction. A state's shares are as the DFT code divides it among the atoms, and another division would give other shares.", "zero_of_the_shifts": "The blank only adds HfO₂ to HfO₂, which should shift nothing, yet its vacuum step lies 0.26 ± 0.05 V from that of the stack with no layer, for an unknown cause. So the zero of these shifts is unsure by about that much, and those from the blank were mostly more negative than the measured ones.", "threshold_shift_of_all_cells_V": {"mean": 0.183, "standard_error": 0.08, "cells": 128, "mean_from_the_stack_with_no_layer": 0.448}, "r2SCAN": {"vacuum_step_hafnia_less_silica_eV": -0.955, "slab_gap_eV": 4.543, "highest_filled_state_shares": {"O": 0.95, "Si": 0.0, "Hf": 0.05, "Al": 0.0}, "lowest_empty_state_shares": {"O": 0.4, "Si": 0.0, "Hf": 0.58, "Al": 0.02}, "threshold_shift_V": -0.741, "largest_force_left_eV_per_angstrom": 0.064, "dopants": {"Al": {"effective_coordination_number": 4.05, "oxygen_bond_angstrom": 1.797, "share_of_its_oxygens_on_Si": 0.14, "share_of_its_oxygens_on_Hf": 0.67}}, "Si_O_Si_bridges": 47, "oxygens_on_one_Si": 2, "O_O_bonds": 0}, "structure_from_the_learned_potentials": {"cell_angstrom": [10.5, 10.5, 29.0], "elements": "O O O O O Si Si O O O O O O O Si O O Si O O O Si Si Si Si O O Si O O O Si O Si O O O O O O O Si O O O Si O Si O O Si Si O O Si O Si O O Si Si O O O Si O Si O O Si O Si O O O O Hf Hf O Hf Hf O O O O O O O O Hf O O Hf Hf O Hf O Hf Hf O O O Hf O Hf Hf O Hf O Hf O O O O Hf O Hf Hf O Hf O Hf O Hf O O O O O O O O O O O O O O O Hf Hf Hf O O O O O O Al Al Al O O Al O Al Al O O Al O Al O O", "tags": "00010000110000011110000101110100111110010010011010111110110100111001111021121221221111122221212221111121122211212212122211121112221211222121211211111111111111111111", "positions_angstrom": [[8.595, 2.858, 5.489], [7.49, 2.323, 7.799], [4.572, 2.184, 8.083], [4.389, 6.221, 12.352], [8.938, 7.068, 8.74], [7.246, 3.088, 6.39], [4.482, 1.883, 6.494], [7.182, 4.684, 6.672], [7.838, 3.02, 11.729], [4.564, 0.174, 9.836], [0.291, 10.341, 8.153], [3.583, 8.041, 6.037], [9.866, 8.601, 6.447], [5.073, 6.066, 6.601], [10.054, 2.414, 6.091], [9.954, 4.639, 11.784], [1.856, 5.615, 12.316], [4.394, 1.788, 9.694], [2.955, 2.129, 10.462], [5.875, 2.416, 5.81], [7.478, 7.368, 6.639], [3.532, 6.531, 6.641], [8.811, 2.454, 8.721], [4.451, 7.834, 12.084], [6.568, 6.095, 7.176], [8.822, 3.839, 9.519], [2.225, 9.715, 10.686], [2.523, 2.263, 12.074], [2.935, 6.519, 8.162], [3.394, 4.937, 10.254], [10.207, 0.818, 5.753], [3.209, 9.513, 6.625], [0.995, 2.472, 12.563], [9.972, 8.756, 11.916], [0.696, 9.516, 12.858], [2.862, 0.762, 12.729], [8.996, 1.152, 9.654], [2.65, 5.409, 5.827], [6.499, 6.269, 8.797], [5.587, 2.383, 10.634], [4.184, 0.282, 6.249], [2.167, 3.931, 6.368], [0.972, 5.745, 9.857], [8.343, 9.506, 8.266], [10.048, 2.59, 7.701], [7.651, 6.842, 9.773], [5.616, 3.641, 15.759], [9.527, 10.202, 9.163], [7.813, 5.734, 10.948], [0.786, 3.398, 5.665], [3.324, 5.06, 11.884], [2.289, 9.815, 12.3], [10.005, 9.402, 10.458], [4.242, 8.138, 10.48], [0.527, 5.798, 11.425], [2.064, 4.099, 8.003], [3.548, 9.429, 9.762], [3.183, 8.574, 12.842], [1.741, 9.798, 6.029], [8.557, 4.282, 11.037], [8.673, 8.107, 7.471], [3.147, 9.31, 8.227], [10.366, 7.218, 11.816], [5.84, 8.53, 12.56], [7.099, 9.211, 11.778], [3.262, 2.797, 5.964], [2.335, 5.307, 9.073], [7.26, 8.272, 10.444], [6.927, 0.317, 11.573], [6.608, 1.921, 11.836], [8.527, 9.037, 12.56], [0.245, 10.005, 6.563], [4.009, 2.744, 23.444], [5.102, 2.784, 19.763], [2.496, 2.832, 19.398], [1.567, 2.743, 23.505], [9.296, 0.884, 19.19], [2.716, 4.493, 23.079], [9.216, 7.992, 21.49], [1.262, 9.564, 17.925], [0.128, 6.242, 21.98], [9.257, 9.748, 23.441], [5.208, 6.31, 19.856], [2.645, 9.709, 19.503], [8.234, 7.362, 17.577], [2.823, 8.178, 17.585], [2.736, 6.232, 19.268], [9.256, 2.747, 23.443], [6.815, 2.745, 23.498], [2.715, 0.992, 23.078], [6.496, 0.995, 21.68], [7.674, 4.237, 18.208], [7.962, 4.494, 23.072], [3.745, 4.389, 19.41], [1.567, 9.741, 23.504], [0.13, 2.744, 21.975], [9.219, 1.001, 21.487], [1.282, 2.893, 17.33], [3.545, 1.07, 19.344], [9.64, 10.089, 17.311], [1.06, 3.032, 15.421], [9.845, 2.088, 17.476], [2.716, 7.991, 23.081], [1.969, 0.978, 17.767], [1.694, 6.183, 17.591], [5.378, 6.245, 21.97], [6.492, 4.495, 21.681], [7.963, 7.994, 23.073], [8.007, 6.242, 19.774], [6.215, 2.779, 17.753], [3.968, 0.995, 21.493], [10.152, 0.828, 14.766], [6.816, 6.245, 23.496], [4.009, 9.747, 23.45], [9.274, 7.844, 19.343], [3.967, 7.999, 21.494], [3.937, 8.052, 19.373], [7.965, 0.995, 23.07], [1.244, 0.994, 21.689], [0.131, 9.742, 21.974], [10.486, 6.216, 19.92], [9.361, 4.578, 19.362], [2.89, 4.33, 17.296], [5.378, 2.744, 21.972], [0.31, 4.689, 17.856], [8.798, 2.892, 14.62], [10.098, 2.718, 19.877], [1.242, 4.495, 21.693], [1.569, 6.242, 23.511], [4.012, 6.245, 23.447], [0.03, 9.739, 19.736], [6.817, 9.745, 23.498], [5.121, 9.821, 19.864], [1.63, 9.271, 15.668], [9.214, 4.501, 21.488], [3.965, 4.499, 21.491], [9.257, 6.244, 23.452], [7.411, 1.418, 18.789], [1.244, 7.989, 21.692], [6.432, 10.113, 18.324], [5.378, 9.746, 21.975], [6.641, 6.134, 18.325], [7.271, 1.746, 16.222], [6.494, 7.996, 21.682], [0.315, 7.702, 17.861], [6.154, 2.118, 13.355], [3.445, 3.568, 12.534], [4.942, 1.063, 17.84], [5.785, 8.101, 16.21], [9.04, 1.609, 15.988], [6.891, 2.766, 14.785], [4.524, 8.731, 15.29], [7.041, 9.352, 16.441], [4.482, 5.065, 16.295], [5.53, 8.132, 18.05], [8.717, 8.717, 16.509], [0.065, 2.5, 14.083], [5.174, 4.632, 17.972], [2.977, 6.344, 15.892], [0.206, 9.663, 14.733], [9.514, 8.487, 15.028], [3.017, 8.161, 15.764], [7.99, 9.527, 19.401], [5.834, 6.336, 16.256]]}, "structure_after_r2SCAN": {"cell_angstrom": [10.5, 10.5, 29.0], "elements": "O O O O O Si Si O O O O O O O Si O O Si O O O Si Si Si Si O O Si O O O Si O Si O O O O O O O Si O O O Si O Si O O Si Si O O Si O Si O O Si Si O O O Si O Si O O Si O Si O O O O Hf Hf O Hf Hf O O O O O O O O Hf O O Hf Hf O Hf O Hf Hf O O O Hf O Hf Hf O Hf O Hf O O O O Hf O Hf Hf O Hf O Hf O Hf O O O O O O O O O O O O O O O Hf Hf Hf O O O O O O Al Al Al O O Al O Al Al O O Al O Al O O", "tags": "00010000110000011110000101110100111110010010011010111110110100111001111021121221221111122221212221111121122211212212122211121112221211222121211211111111111111111111", "positions_angstrom": [[8.595, 2.858, 5.489], [7.49, 2.323, 7.799], [4.572, 2.184, 8.083], [4.45, 6.21, 12.318], [8.938, 7.068, 8.74], [7.246, 3.088, 6.39], [4.482, 1.883, 6.494], [7.182, 4.684, 6.672], [7.917, 2.999, 11.711], [4.686, 0.138, 9.777], [0.291, 10.341, 8.153], [3.583, 8.041, 6.037], [9.866, 8.601, 6.447], [5.073, 6.066, 6.601], [10.054, 2.414, 6.091], [9.988, 4.654, 11.78], [1.91, 5.606, 12.305], [4.495, 1.752, 9.676], [3.066, 2.105, 10.414], [5.875, 2.416, 5.81], [7.478, 7.368, 6.639], [3.532, 6.531, 6.641], [8.811, 2.454, 8.721], [4.525, 7.819, 12.04], [6.568, 6.095, 7.176], [8.838, 3.849, 9.504], [2.323, 9.742, 10.633], [2.634, 2.261, 12.006], [2.935, 6.519, 8.162], [3.409, 4.934, 10.233], [10.207, 0.818, 5.753], [3.209, 9.513, 6.625], [1.09, 2.494, 12.377], [10.04, 8.764, 11.923], [0.822, 9.537, 12.749], [2.968, 0.772, 12.69], [9.002, 1.155, 9.647], [2.65, 5.409, 5.827], [6.499, 6.269, 8.797], [5.686, 2.342, 10.62], [4.184, 0.282, 6.249], [2.167, 3.931, 6.368], [0.982, 5.747, 9.855], [8.343, 9.506, 8.266], [10.048, 2.59, 7.701], [7.666, 6.823, 9.769], [6.023, 3.639, 15.64], [9.527, 10.202, 9.163], [7.835, 5.72, 10.943], [0.786, 3.398, 5.665], [3.376, 5.055, 11.862], [2.397, 9.834, 12.234], [10.02, 9.409, 10.456], [4.306, 8.113, 10.438], [0.571, 5.803, 11.432], [2.064, 4.099, 8.003], [3.638, 9.418, 9.729], [3.264, 8.574, 12.793], [1.741, 9.798, 6.029], [8.6, 4.282, 11.03], [8.673, 8.107, 7.471], [3.147, 9.31, 8.227], [10.434, 7.23, 11.799], [5.915, 8.499, 12.509], [7.176, 9.189, 11.753], [3.262, 2.797, 5.964], [2.335, 5.307, 9.073], [7.312, 8.258, 10.422], [7.025, 0.278, 11.5], [6.716, 1.869, 11.813], [8.584, 9.015, 12.563], [0.245, 10.005, 6.563], [4.482, 2.867, 23.191], [5.542, 2.9, 19.528], [2.927, 2.909, 19.214], [2.041, 2.866, 23.251], [9.682, 1.029, 19.022], [3.19, 4.615, 22.826], [9.69, 8.115, 21.237], [1.716, 9.686, 17.69], [0.602, 6.365, 21.727], [9.731, 9.87, 23.187], [5.67, 6.462, 19.613], [3.081, 9.808, 19.266], [8.644, 7.41, 17.328], [3.23, 8.277, 17.353], [3.183, 6.329, 19.015], [9.73, 2.87, 23.189], [7.289, 2.868, 23.244], [3.189, 1.115, 22.824], [6.97, 1.118, 21.426], [8.088, 4.338, 18.0], [8.436, 4.617, 22.818], [4.128, 4.477, 19.191], [2.041, 9.864, 23.25], [0.604, 2.867, 21.721], [9.693, 1.124, 21.233], [1.651, 2.973, 17.058], [3.982, 1.159, 19.116], [9.921, 10.206, 16.853], [1.353, 3.079, 15.178], [10.24, 2.134, 17.292], [3.189, 8.114, 22.827], [2.402, 1.086, 17.512], [2.076, 6.289, 17.379], [5.852, 6.368, 21.717], [6.966, 4.618, 21.427], [8.437, 8.116, 22.819], [8.439, 6.355, 19.542], [6.625, 2.881, 17.621], [4.442, 1.118, 21.239], [10.475, 0.831, 14.555], [7.29, 6.368, 23.242], [4.483, 9.87, 23.196], [9.685, 7.95, 19.087], [4.441, 8.121, 21.24], [4.395, 8.164, 19.118], [8.439, 1.118, 22.816], [1.718, 1.116, 21.435], [0.605, 9.865, 21.72], [10.942, 6.331, 19.649], [9.791, 4.696, 19.118], [3.285, 4.392, 17.059], [5.852, 2.867, 21.718], [0.715, 4.775, 17.61], [9.035, 2.808, 14.514], [10.546, 2.853, 19.643], [1.716, 4.618, 21.44], [2.043, 6.365, 23.257], [4.485, 6.368, 23.193], [0.446, 9.886, 19.429], [7.29, 9.868, 23.245], [5.596, 9.929, 19.583], [2.002, 9.36, 15.468], [9.687, 4.623, 21.234], [4.439, 4.621, 21.237], [9.731, 6.367, 23.198], [7.802, 1.528, 18.673], [1.718, 8.112, 21.438], [6.864, 10.231, 17.964], [5.851, 9.868, 21.721], [7.063, 6.222, 18.086], [7.609, 1.615, 16.16], [6.968, 8.118, 21.428], [0.708, 7.849, 17.614], [6.333, 1.994, 13.352], [3.546, 3.564, 12.494], [5.34, 1.162, 17.613], [6.135, 8.132, 15.922], [9.399, 1.391, 15.912], [7.214, 2.64, 14.705], [4.871, 8.792, 15.042], [7.418, 9.347, 16.082], [4.874, 5.094, 16.106], [5.939, 8.242, 17.758], [9.066, 8.704, 16.2], [0.242, 2.515, 13.936], [5.568, 4.742, 17.78], [3.327, 6.42, 15.675], [0.522, 9.684, 14.621], [9.934, 8.389, 14.775], [3.371, 8.23, 15.519], [8.421, 9.624, 19.056], [6.2, 6.375, 16.006]]}, "run_times": ["melt and quench of 2 cells with the learned potential PET-MAD, 64 runs (164 atoms): 2,243 to 5,578 s each on 4 vCPUs (AMD EPYC, Intel Xeon).", "r²SCAN relaxation, 128 runs (164 atoms): 92 to 671 s each on 16 vCPUs (AMD EPYC, Intel Xeon).", "HSE06 single point, 4 runs (164 atoms): 344 to 856 s each on 16 vCPUs (AMD EPYC, Intel Xeon)."]}